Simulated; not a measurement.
{"formula": "NbP2S6", "space_group": "P1", "property": "phonon spectrum", "method": {"name": "harmonic phonons by finite displacements in r²SCAN+rVV10", "program": "The DFT code for the forces and phonopy 4.13 for the dynamical matrices, with our own scripts for the force constants, their interpolation and the sums", "known_error": "In our tests of r²SCAN on magnetic insulators, mostly with a U, the highest optical frequency at Γ, without any longitudinal shift, was typically 1% from the measured one and at worst 35% (17 crystals), and the entropy, which lacks the spins' part, up to 22% too low (4). Those tests had phonopy's usual interpolation, and not this one, which hasn't been tested against measurement. It's least sure for the softest sound waves, which it can make too stiff or too soft, and so for the displacements, above all in layers, chains or molecules."}, "notes": ["The force constants are from frozen waves at 8 distinct wavevectors, on a superlattice that is at least 11 Å across. One further wave was calculated apart, and the interpolation doesn't use it.", "The LO–TO splitting is from Born charges and ε∞ found by perturbation theory with PBEsol+U, on the crystal as relaxed in PBEsol+U, with a U of 3.5 eV on Nb, so the longitudinal modes and the highest frequency are less sure than the rest.", "The optical frequencies at Γ are without the shift of the longitudinal modes.", "The sums over the modes are given whether or not the crystal survives to each temperature, and leave out anharmonicity, thermal expansion and the spins' part.", "An instability between the calculated wavevectors could be missed, as could a weak one to a uniform strain.", "The Debye temperature is that of a Debye spectrum with the same mean frequency, and can lie far from the usual one, which rests on the sound waves.", "Wavevectors q are in the reciprocal axes of the conventional cell.", "The remaining notes are on the crystal's structure and ground state.", "Without a U, the gap in r²SCAN+rVV10 of a compound with moments on an open d shell can be several times too narrow.", "r²SCAN+rVV10 can choose the wrong magnetic order, or give one to a crystal that really has none."], "caution": "Some of these results are doubtful; see the notes after them.", "structure": {"cell": {"a": 5.988, "b": 6.06, "c": 7.207, "alpha": 65.69, "beta": 65.79, "gamma": 60.43}, "sites": [["Nb", "1a", 0, 0, 0], ["P", "1a", 0.6274, 0.5848, 0.1709], ["P", "1a", 0.7315, 0.6981, 0.8272], ["S", "1a", 0.0767, 0.3885, 0.7439], ["S", "1a", 0.2592, 0.868, 0.252], ["S", "1a", 0.4226, 0.7434, 0.7506], ["S", "1a", 0.6164, 0.2216, 0.2549], ["S", "1a", 0.7933, 0.033, 0.7456], ["S", "1a", 0.9172, 0.5774, 0.2479]], "relaxed_in": "r²SCAN+rVV10", "starting_structure": "a calculated one from the Alexandria database"}, "values": {"has_imaginary_modes": false, "highest_frequency_cm-1": 615, "optical_frequencies_at_gamma_cm-1": [108, 109, 110, 122, 134, 165, 178, 182, 194, 211, 220, 261, 274, 279, 283, 297, 328, 385, 432, 523, 534, 552, 585, 587], "highest_longitudinal_frequency_at_gamma_cm-1": 614, "frequencies_at_zone_boundary_cm-1": {"q = (0, 0, 1/2)": [29, 31, 56, 106, 109, 112, 122, 128, 159, 178, 182, 193, 211, 223, 258, 276, 280, 282, 293, 339, 387, 433, 522, 534, 552, 586, 587], "q = (0, 1/2, 1/2)": [57, 68, 87, 108, 117, 136, 140, 146, 150, 154, 160, 187, 219, 231, 259, 272, 278, 288, 305, 320, 374, 438, 527, 552, 561, 589, 593], "q = (1/2, 0, 0)": [57, 65, 89, 106, 122, 134, 141, 147, 154, 164, 167, 186, 217, 224, 257, 270, 284, 291, 302, 317, 371, 436, 533, 546, 560, 588, 613], "q = (1/2, 1/2, 1/2)": [57, 68, 90, 107, 122, 135, 138, 147, 156, 163, 167, 186, 215, 226, 253, 273, 283, 298, 304, 313, 371, 436, 533, 545, 561, 587, 614], "q = (1/2, 0, 1/2)": [58, 71, 93, 108, 124, 135, 140, 145, 154, 163, 165, 186, 216, 226, 252, 272, 288, 296, 300, 316, 371, 436, 531, 546, 559, 589, 609], "q = (1/2, 1/2, 0)": [58, 68, 90, 110, 128, 135, 141, 144, 152, 162, 167, 185, 219, 222, 254, 270, 286, 290, 304, 317, 371, 436, 533, 545, 558, 589, 609], "q = (0, 1/2, 0)": [58, 67, 80, 108, 118, 131, 142, 145, 152, 155, 166, 189, 213, 232, 256, 274, 281, 287, 308, 319, 374, 437, 526, 554, 561, 591, 593]}, "dispersion_cm-1": {"(ζ, 0, 0)": {"ζ = 0": [0, 0, 0, 108, 110, 116, 132, 137, 166, 179, 182, 196, 213, 223, 264, 274, 279, 295, 310, 328, 385, 433, 526, 540, 552, 587, 608], "ζ = 1/4*": [37, 48, 79, 102, 116, 125, 131, 142, 157, 173, 181, 192, 213, 222, 261, 272, 282, 294, 305, 321, 379, 434, 529, 543, 556, 587, 610], "ζ = 1/2": [57, 65, 89, 106, 122, 134, 141, 147, 154, 164, 167, 186, 217, 224, 257, 270, 284, 291, 302, 317, 371, 436, 533, 546, 560, 588, 613]}, "(0, ζ, 0)": {"ζ = 0": [0, 0, 0, 108, 109, 111, 122, 135, 167, 179, 183, 194, 211, 226, 272, 274, 283, 283, 311, 329, 385, 432, 523, 550, 563, 585, 590], "ζ = 1/4*": [38, 47, 81, 95, 112, 123, 130, 133, 164, 169, 175, 194, 209, 228, 267, 273, 282, 286, 309, 322, 381, 435, 525, 552, 562, 588, 592], "ζ = 1/2": [58, 67, 80, 108, 118, 131, 142, 145, 152, 155, 166, 189, 213, 232, 256, 274, 281, 287, 308, 319, 374, 437, 526, 554, 561, 591, 593]}, "(0, 0, ζ)": {"ζ = 0": [0, 0, 0, 108, 109, 111, 122, 134, 165, 179, 182, 194, 211, 220, 261, 274, 279, 283, 297, 336, 385, 433, 523, 534, 552, 585, 587], "ζ = 1/4*": [23, 24, 40, 107, 109, 111, 122, 132, 162, 179, 182, 194, 211, 222, 260, 275, 279, 283, 295, 338, 386, 433, 522, 534, 552, 585, 587], "ζ = 1/2": [29, 31, 56, 106, 109, 112, 122, 128, 159, 178, 182, 193, 211, 223, 258, 276, 280, 282, 293, 339, 387, 433, 522, 534, 552, 586, 587]}}, "density_of_states": {"bin_width_cm-1": 40, "percent_of_modes": [1, 7, 10, 16, 11, 7, 8, 12, 2, 4, 4, 0, 0, 11, 6, 2]}, "mean_frequency_cm-1": 271, "mean_frequency_by_element_cm-1": {"Nb": 160, "P": 403, "S": 245}, "debye_temperature_of_the_mean_frequency_K": 519, "widest_gap_cm-1": 84, "branch_groups": [{"branches": 12, "range_cm-1": [0, 197], "kinetic_energy_percent": {"S": 69, "Nb": 19, "P": 12}}, {"branches": 2, "range_cm-1": [209, 232], "kinetic_energy_percent": {"S": 70, "P": 26}}, {"branches": 6, "range_cm-1": [247, 339], "kinetic_energy_percent": {"S": 84, "Nb": 10}}, {"branches": 1, "range_cm-1": [368, 387], "kinetic_energy_percent": {"S": 87, "P": 13}}, {"branches": 1, "range_cm-1": [432, 438], "kinetic_energy_percent": {"S": 72, "P": 27}}, {"branches": 3, "range_cm-1": [522, 564], "kinetic_energy_percent": {"P": 67, "S": 33}}, {"branches": 2, "range_cm-1": [585, 615], "kinetic_energy_percent": {"P": 63, "S": 36}}], "zero_point_energy_meV_per_atom": 50.3, "vibrational_free_energy_meV_per_atom": {"50 K": 50, "100 K": 47, "200 K": 34, "298 K": 12, "600 K": -96, "1000 K": -296}, "vibrational_entropy_J_per_K_mol_atoms": {"50 K": 2.3, "100 K": 7.7, "200 K": 17.9, "298 K": 25.7, "600 K": 41.6, "1000 K": 53.9}, "isochoric_heat_capacity_J_per_K_mol_atoms": {"50 K": 4.7, "100 K": 11.1, "200 K": 18.0, "298 K": 21.1, "600 K": 23.8, "1000 K": 24.5}, "isochoric_specific_heat_at_298_K_J_per_g_K": 0.546, "mean_on_site_force_constant_N_per_m": {"Nb": 189, "P": 364, "S": 151}, "rms_displacement_along_one_axis_at_298_K_Å": {"Nb": 0.099, "P": 0.095, "S": 0.113}, "rms_displacement_along_one_axis_at_0_K_Å": {"Nb": 0.041, "P": 0.047, "S": 0.056}, "rms_displacement_by_axis_at_298_K_Å": {"Nb": {"a": 0.095, "b": 0.088, "c": 0.111}, "P": {"a": 0.091, "b": 0.093, "c": 0.099}, "S": {"a": 0.107, "b": 0.107, "c": 0.121}}}, "ground_state": {"method": "r²SCAN+rVV10", "program": "dft", "energy_above_hull_meV_per_atom": 39, "magnetic_order": "ferromagnetic", "kind_of_order_is_decided_in_this_method": false}, "notes_on_the_results": {"notes": ["For the interpolation, each force constant, apart from the dipoles' part, which is summed by Ewald's method, is shared among its pair's periodic images, with weights that fall as the seventh power of their distance, and the shares are then adjusted to meet Born and Huang's conditions of rotational invariance and zero stress. That leaves the modes at the superlattice's own wavevectors as they were calculated.", "Calculated apart, the lowest mode is 19 cm⁻¹ at q = (1/8, 1/8, 0), where the interpolation gives 21.", "The zone's boundary is listed only where a wave doubles the cell. The softest mode there has 52% of its kinetic energy on S, 30% on Nb and 18% on P.", "The displacements are rough, since they rest on long waves that slide layers, chains or molecules past one another.", "The forces are those of its calculated ferromagnetic order at 0 K.", "The dispersion's lines are in the reciprocal axes of the conventional cell, and run from Γ up to the wave that doubles the primitive cell. A point with * is interpolated, which is least sure for the lowest branches, and can make a real mode imaginary, or an imaginary one real. At ζ = 0 the longitudinal modes have their shift for that direction.", "The remaining notes are on the crystal's structure and ground state.", "The crystal's relaxation began in space group R3 with 9 atoms in the primitive cell, and didn't keep that symmetry.", "The magnetic order is undecided, since the lowest states are too close to rank with confidence."]}, "run_times": {"this_property": ["r²SCAN+rVV10 single point, 272 runs (spin-polarised): from 25 s (9 atoms, 384 k-points) to 3.5 min (72 atoms, 36 k-points) on 16 vCPUs, summing to 4.4 h.", "PBEsol+U single point, 4 runs (9 atoms, spin-polarised): from 13 s (60 k-points) to 18 s (36 k-points, light settings) on 4 vCPUs (Intel Xeon), summing to 59 s.", "PBEsol+U search for the lowest filling of the orbitals, 2 runs (9 atoms, 12 k-points, spin-polarised, light settings): 8 to 19 s each on 4 vCPUs (Intel Xeon).", "PBEsol+U relaxation, 2 runs (9 atoms, spin-polarised): 17 s (210 k-points, 2 steps) and 21 s (60 k-points, 11 steps) on 16 vCPUs (AMD EPYC).", "PBEsol+U single point with band energies, 3 runs (9 atoms, 210 k-points, spin-polarised): from 16 s (bands at 31 k-points) to 26 s (bands at 200 k-points) on 16 vCPUs, summing to 59 s.", "PBEsol+U DFPT permittivity and Born charges with their ground state (9 atoms, 144 k-points, further k-points of its own for the field's response, spin-polarised): 57 s on 16 vCPUs (AMD EPYC).", "phonopy, phonon spectrum and thermal properties from given force constants (9 atoms): 3 s on 4 vCPUs (Intel Xeon).", "phonopy, phonon spectrum and thermal properties from given force constants (9 atoms): 32 s on 1 vCPU (Intel Xeon).", "phonopy, phonon density of states from given force constants (9 atoms): 12 s on 1 vCPU (Intel Xeon).", "phonopy, phonon dispersion from given force constants (9 atoms): 1 s on 1 vCPU (Intel Xeon).", "Together these used 70 vCPU-hours."]}}